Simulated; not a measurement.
{"formula": "Mg4GeS6", "space_group": "Cc", "property": "elastic stiffness", "method": {"name": "r²SCAN, from the stresses under strains of about 1% with the atoms relaxed, at 0 K", "program": "dft", "known_error": "In our tests of r²SCAN on semiconductors and insulators without moments, the bulk modulus was typically 6% from the measured one (167 crystals), and the shear modulus 4%, mostly too high (57)."}, "notes": ["The constants are the independent ones, in Voigt's notation, with x along a and y in the plane of a and b.", "The first three moduli are a polycrystal's, as Hill's means of Reuss's and Voigt's bounds, and they give the sound speeds and the Debye temperature. The hydrostatic bulk modulus is a single crystal's, in the limit of zero pressure. The minimum conductivity is Cahill's estimate of what vibrations alone would carry in the same solid fully disordered, at high temperature, and isn't the crystal's.", "An elastically stable crystal can still have unstable vibrations.", "The remaining notes are on the crystal's structure and ground state.", "The gap in r²SCAN is typically 20 to 30% too narrow, by our tests."], "values": {"bulk_modulus_GPa": 38.9, "shear_modulus_GPa": 20.2, "young_modulus_GPa": 51.7, "poisson_ratio": 0.28, "elastically_stable": true, "elastic_constants_GPa": {"C11": 69.1, "C12": 32.7, "C13": 23.0, "C22": 52.3, "C23": 23.8, "C33": 72.2, "C44": 21.7, "C55": 22.2, "C66": 22.1, "C15": -3.7, "C25": 0.1, "C35": 0.5, "C46": -0.1}, "density_g_per_cm3": 2.47, "hydrostatic_bulk_modulus_GPa": 38.6, "bulk_modulus_bounds_GPa": [38.6, 39.2], "shear_modulus_bounds_GPa": [19.7, 20.8], "universal_anisotropy_index": 0.3, "bulk_over_shear_modulus": 1.92, "young_moduli_along_x_y_z_GPa": [46.9, 34.1, 60.0], "linear_compressibilities_along_x_y_z_per_TPa": [6.43, 11.4, 8.02], "longitudinal_sound_speed_km_per_s": 5.16, "transverse_sound_speed_km_per_s": 2.86, "mean_sound_speed_km_per_s": 3.19, "debye_temperature_K": 338, "minimum_lattice_thermal_conductivity_W_per_m_K": 0.77}, "structure": {"cell": {"a": 12.186, "b": 6.945, "c": 12.245, "beta": 110.26}, "sites": [["Mg", "4a", 0, 0.089, 0], ["Mg", "4a", 0.136, 0.3137, 0.3494], ["Mg", "4a", 0.3235, 0.385, 0.691], ["Mg", "4a", 0.3465, 0.1123, 0.0003], ["Ge", "4a", 0.0708, 0.2213, 0.7514], ["S", "4a", 0.123, 0.4786, 0.6768], ["S", "4a", 0.1395, 0.0423, 0.2034], ["S", "4a", 0.145, 0.2721, 0.9405], ["S", "4a", 0.3243, 0.2401, 0.5069], ["S", "4a", 0.3799, 0.2705, 0.1913], ["S", "4a", 0.4528, 0.2811, 0.887]], "relaxed_in": "r²SCAN", "starting_structure": "a calculated one from the Alexandria database"}, "ground_state": {"method": "r²SCAN", "program": "dft", "energy_above_hull_meV_per_atom": 60, "magnetic_order": "none"}, "run_times": {"this_property": ["r²SCAN relaxation in a fixed cell for the elastic constants, 9 runs (22 atoms, 50 k-points): from 22 s (5 steps) to 89 s (6 steps) on 16 vCPUs, summing to 7.8 min."]}}